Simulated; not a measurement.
{"formula": "Cs2GaNpBr6", "space_group": "C2/m", "property": "band gap", "method": {"name": "HSE06, without phonons or spin–orbit coupling", "program": "dft", "known_error": "We have no test on such magnets, and in our tests on four magnetic dioxides of actinides HSE06 missed the measured gap by 0.3 eV on average."}, "notes": ["The least direct gap is taken within one spin.", "Spin–orbit coupling, which is left out, splits a partly filled f shell, and may change this gap markedly.", "Coordinates of k are in the reciprocal axes of the conventional cell.", "The remaining notes are on the crystal's structure and ground state.", "A partly filled 5f shell has several states in r²SCAN, and a calculation can end in one that is up to 0.1 eV per atom above the lowest, with another gap and another ranking of the magnetic orders. An order of the 5f electrons can distort a crystal far more here than it really does: in our tests it strained a cubic one by 3.5%.", "The ground state's moments on neptunium are the spins alone, without the orbital moments that spin–orbit coupling brings. The real moments on neptunium, and their order, may be quite different, or they may vanish.", "r²SCAN puts the filled 5f levels of neptunium too high and the empty ones too low, so the real gap may be much wider than r²SCAN's, as it was by 1.5 to 2 eV in our tests of three dioxides.", "r²SCAN+rVV10 can choose the wrong magnetic order, or give one to a crystal that really has none."], "caution": "The crystal's structure or ground state is in some doubt; see the notes after the results.", "values": {"band_gap_eV": 3.29, "gap_type": "indirect", "valence_top_at": "zone-boundary point k = (0, 0, 0.5)", "conduction_bottom_at": "zone-boundary point k = (1, 0, 0)", "least_direct_gap_eV": 3.38, "least_direct_gap_at": "zone-boundary point k = (0, 0, 0.5)", "band_gap_with_spin_orbit_eV": null}, "structure": {"cell": {"a": 14.081, "b": 7.964, "c": 8.493, "beta": 125.94}, "sites": [["Cs", "4i", 0.2527, 0, 0.7502], ["Ga", "2a", 0, 0, 0], ["Np", "2d", 0, 0.5, 0.5], ["Br", "4i", 0.2563, 0, 0.1754], ["Br", "8j", 0.0425, 0.2504, 0.303]], "relaxed_in": "r²SCAN+rVV10", "starting_structure": "a calculated one from the Alexandria database"}, "ground_state": {"method": "r²SCAN+rVV10", "program": "dft", "energy_above_hull_meV_per_atom": 69, "band_gap_eV": 1.72, "band_gap_with_spin_orbit_eV": 1.66, "magnetic_order": "ferromagnetic", "kind_of_order_is_decided_in_this_method": false}, "notes_on_the_results": {"notes": ["Both edges belong to the majority spin.", "HSE06 with spin–orbit coupling isn't set up here for magnets. The change that the coupling makes in r²SCAN+rVV10 would leave a gap of 3.23 eV, but what it does to this partly filled shell there needn't hold in HSE06.", "The remaining notes are on the crystal's structure and ground state.", "The crystal's relaxation began in space group Immm with 10 atoms in the primitive cell, and didn't keep that symmetry.", "The magnetic order is undecided, since the lowest states are too close to rank with confidence.", "The gap depends on the order: in r²SCAN+rVV10 and on the same k-points, another state, with opposed spins and no net moment, has a gap that is 0.11 eV wider."]}, "run_times": {"this_property": ["HSE06 single point with band energies, 2 runs (10 atoms, 3×3×3 k-mesh, bands at 5 k-points, spin-polarised): 6.3 to 7.1 min each on 16 vCPUs (Intel Xeon).", "PBEsol+U single point, 3 runs (10 atoms, 2×2×2 k-mesh, spin-polarised): 12 to 84 s each on 4 vCPUs (Intel Xeon), summing to 2.3 min.", "PBEsol+U search for the lowest filling of the orbitals (10 atoms, 2×2×2 k-mesh, spin-polarised, light settings): 1.8 min on 4 vCPUs (Intel Xeon).", "Together these used 3.8 vCPU-hours."]}}